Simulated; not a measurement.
{"formula": "LaNiC", "space_group": "P-1", "property": "Bader charges", "method": {"name": "r²SCAN, with Bader's analysis of the density", "program": "our DFT code", "known_error": "In our tests on over 100 crystals, our DFT code's and VASP's mean charges of an element differed by 0.01 e in the median, and by about 0.3 e at most, in perchlorates, where our DFT code's match a calculation with all the electrons."}, "notes": ["A Bader charge is not an oxidation state: in a salt it's usually smaller, and in an alloy it also counts how the atoms share the space.", "Our own script averages the atoms' charges, and gives any maximum of the density on a bond between two like atoms of a non-metal or metalloid to those atoms.", "Electrons between the atoms, as in an electride, count as an atom's unless the density has a maximum there."], "structure": {"cell": {"a": 4.02, "b": 4.371, "c": 6.335, "alpha": 95.36, "beta": 101.69, "gamma": 101.3}, "sites": [["La", "2i", 0.0515, 0.2713, 0.2555], ["Ni", "2i", 0.4759, 0.2856, 0.8523], ["C", "2i", 0.4944, 0.087, 0.5887]], "relaxed_in": "r²SCAN", "starting_structure": "a calculated one from the Alexandria database"}, "values": {"mean_charges_e": {"La": 1.48, "Ni": -0.6, "C": -0.88}, "mean_basin_volumes_Å3": {"La": 22.0, "Ni": 18.2, "C": 12.7}}, "ground_state": {"method": "r²SCAN", "program": "our DFT code", "energy_above_hull_meV_per_atom": 52, "magnetic_order": "none"}, "run_times": {"this_property": ["Our DFT code, r²SCAN single point with Bader charges (6 atoms, 924 k-points): 29 s on 16 vCPUs (Intel Xeon)."]}}